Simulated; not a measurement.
{"formula": "Li4RhIrGa2", "space_group": "P-4m2", "property": "relaxed structure and formation energy", "method": {"name": "r²SCAN", "program": "dft", "known_error": "On alloys and other crystals with few anions or none in our tests, it missed measured formation enthalpies by 0.05 eV per atom and volumes by 1.5% on average. Its competing phases and elements may have used any of our builds. Put on one zero, their energies agreed within 0.13 meV per atom in nine of ten, but about one magnetic run in fifty ended in another state."}, "notes": ["A learned potential took the relaxation's first steps, and DFT finished it. No distortion of lower symmetry was looked for, except any that an order of spins or orbitals brings, so the crystal may be unstable against one.", "The values with spin–orbit coupling rest on a further run, with no atom moved. All the others leave it out.", "The hull is built from a list of measured and predicted phases of these elements, in the same method. Most of those were relaxed by a learned potential and then loosely by DFT, which in a few left the potential's cell as it was.", "In our tests the cohesive energies of 22 transition metals missed by 0.4 eV per atom on average, and a compound carries its elements' errors in proportion.", "The states at the Fermi level are averaged over about 0.1 eV.", "A label such as Li1 counts that element's sites, in the structure's order.", "The formation energy is relative to bcc Li, fcc Rh, fcc Ir and α-Ga.", "Our list of phases has no other structure of this formula, so none was compared."], "structure": {"cell": {"a": 4.199, "c": 5.943}, "sites": [["Li", "1a", 0, 0, 0], ["Li", "1c", 0.5, 0.5, 0.5], ["Li", "2g", 0, 0.5, 0.2483], ["Rh", "1b", 0.5, 0.5, 0], ["Ir", "1d", 0, 0, 0.5], ["Ga", "2g", 0, 0.5, 0.7474]], "relaxed_in": "r²SCAN", "before_relaxation": {"source": "a calculated one from the Open Quantum Materials Database", "space_group": "P-4m2", "cell": {"a": 4.226, "c": 5.977}, "sites": [["Li", "1a", 0, 0, 0], ["Li", "1c", 0.5, 0.5, 0.5], ["Li", "2g", 0, 0.5, 0.25], ["Rh", "1b", 0.5, 0.5, 0], ["Ir", "1d", 0, 0, 0.5], ["Ga", "2g", 0, 0.5, 0.749]]}}, "values": {"formation_energy_eV_per_atom": -0.472, "energy_above_hull_meV_per_atom": 0, "cohesive_energy_eV_per_atom": 3.54, "band_gap_eV": 0.0, "states_at_fermi_level_per_eV_per_atom": 0.29, "unenhanced_sommerfeld_coefficient_mJ_per_K2_per_mol_of_atoms": 0.68, "density_g_per_cm3": 7.33, "volume_Å3_per_atom": 13.09, "magnetic_order": "none", "formation_energy_with_spin_orbit_eV_per_atom": -0.463, "band_gap_with_spin_orbit_eV": 0.0, "states_at_fermi_level_with_spin_orbit_per_eV_per_atom": 0.3, "dimensions_of_bonding": 3, "is_polar": false, "nearest_neighbours_Å": {"Ir–Ga": 2.56, "Li–Ga": 2.56, "Li–Li": 2.57, "Li–Rh": 2.57}, "neighbours": {"Li1": "4 Li at 2.57 Å, 4 Ga at 2.58 Å, 4 Rh at 2.97 Å and 2 Ir at 2.97 Å", "Li2": "4 Ga at 2.56 Å, 4 Li at 2.58 Å, 4 Ir at 2.97 Å and 2 Rh at 2.97 Å", "Li3": "4 Li (2 at 2.57 and 2 at 2.58 Å), 2 Rh at 2.57 Å, 2 Ir at 2.58 Å and 6 Ga (5 at 2.97 and 1 at 2.98 Å)", "Rh": "10 Li (4 at 2.57 and 6 at 2.97 Å) and 4 Ga at 2.58 Å", "Ir": "4 Ga at 2.56 Å and 10 Li (4 at 2.58 and 6 at 2.97 Å)", "Ga": "10 Li (4 at 2.56 to 2.58 and 6 at 2.97 to 2.98 Å), 2 Ir at 2.56 Å and 2 Rh at 2.58 Å"}, "lowest_mixture_of_other_formulas": [{"formula": "Li2IrGa", "space_group": "F-43m", "share_of_atoms": 0.5, "formation_energy_eV_per_atom": -0.447, "structure_is_from": "the Materials Project"}, {"formula": "Li2RhGa", "space_group": "F-43m", "share_of_atoms": 0.5, "formation_energy_eV_per_atom": -0.491, "structure_is_from": "the Materials Project"}], "energy_above_that_mixture_meV_per_atom": -3}, "notes_on_the_results": {"notes": ["The relaxed crystal is itself among the listed phases, one from OQMD.", "No lower state came from starting with parallel or opposed spins."]}, "run_times": {"relaxation_and_ground_state": ["The learned potential PET-MAD, first guess at the structure, which DFT may not use (8 atoms): 13 s on 4 vCPUs (AMD EPYC).", "r²SCAN single point, 11 runs: from 6 s (8 atoms, 288 k-points, light settings) to 33 s (16 atoms, 144 k-points, spin-polarised, light settings) on 4 vCPUs (Intel Xeon), summing to 2.9 min.", "r²SCAN single point (16 atoms, 150 k-points, spin-polarised, light settings): 12 s on 16 vCPUs (Intel Xeon).", "r²SCAN relaxation (8 atoms, 392 k-points, 5 steps): 28 s on 4 vCPUs (Intel Xeon).", "r²SCAN single point with band energies (8 atoms, 400 k-points, bands at 207 k-points): 23 s on 4 vCPUs (Intel Xeon).", "r²SCAN single point with density of states (8 atoms, 245 k-points, 1,960-point k-mesh for the density of states): 12 s on 4 vCPUs (Intel Xeon).", "r²SCAN+SOC single point with density of states (8 atoms, 245 k-points, 1,960-point k-mesh for the density of states): 51 s on 16 vCPUs (Intel Xeon).", "Together these used 34 vCPU-minutes."]}}